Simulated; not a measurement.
{"material": "amorphous Dy₀.₆Si₀.₄O₁.₇ on SiGe₃", "family": "amorphous insulators on silicon, germanium and other cubic channels", "design": {"channel": "SiGe3", "host": "Dy", "guest": "Si", "share": 0.4, "nitrogen": 0}, "what": "one periodic stack of amorphous Dy₀.₆Si₀.₄O₁.₇ and SiGe₃(001), with two interfaces", "formula": "Dy28Ge64O96Si43", "method": "A stack is periodic, with two abrupt interfaces on SiGe₃(001), and has no native oxide, interlayer, hydrogen or fixed charge. The insulator has just enough extra anions to take the electrons of the faces' cut bonds. The channel is an unstrained, ordered cell of eight atoms, and not a random alloy. The insulator was melted and quenched between the faces by the learned potential PET-MAD, with every mass set to 25 u, under restraints that keep the channel whole, its back bonds free of anions, the anions apart and the film unpolarised. Then r²SCAN relaxed it for up to about eight steps at one k-point, with the channel's inner planes held, and lined up the two sides by the potentials at their atoms. The insulator's edges are medians over 6 cells of the glass alone, which PET-MAD quenched and r²SCAN relaxed. They are from PBE0 with 1/ε∞ of exact exchange, in one snapshot of PET-MAD's zero-point and 300 K vibrations. The channel's edges are HSE06's at r²SCAN's lattice, with the valence edge raised as spin–orbit coupling raises r²SCAN's. The code is our DFT code, but for the channel's lattice and spin–orbit shift and the glass's ε∞, which are VASP's.", "check_against_measurements": {"summary": "This method failed its check, against internal photoemission from one group on 12 channels and photoemission from seven groups on silicon. Between channels, a change in the insulator's conduction edge over the channel's valence edge was 0.68 eV off (root mean square), where 0.5 was allowed and predicting no change gives 0.70. A change of insulator was 0.69 eV off for electrons, against 0.64, and 0.87 for holes, against 0.92. Without silica, both were about twice as far off as predicting no change. Against internal photoemission, the conduction edges of insulators other than silica lay 0.5 eV too low on silicon, on average, and 0.5 eV too high on germanium. Barriers for holes were 0.7 eV too high on average, and Al₂O₃'s and HfO₂'s on silicon 0.9 to 2.3 eV too high. Nine of the alloy channels weren't compared, SiGe among them. The channel's gap, which the barrier for electrons subtracts, is unchecked, as are the density, the permittivity and the bonds.", "properties": {}}, "known_limit": "Where our DFT code holds a lanthanide's 4f shell in the core, it uses pslibrary's PAW files with an added f projector. That projector was set by agreement with VASP, so a repeat in VASP isn't wholly independent.", "caveats": ["The potential feels no long-range field, and it sets where the ions near the interface end up, and so the interface's dipole. Melting eight pairs again in r²SCAN moved their mean barriers by up to 0.7 eV, and the standard errors leave that out.", "A stack has a gap if r²SCAN gives it over 0.3 eV at its one k-point. The others are averaged in, and the mean is unsound if they are the majority.", "The learned potential treated Dy as Y. DFT has Dy with its 4f shell in the core, so the edges leave out any 4f levels.", "By our own rule, a cell is partly crystallised if its cations' strongest Bragg peak is over half a perfect crystal's. Glassy ones have 0.15 to 0.4 of it, and some lie between.", "The hybrid's gaps of these glasses can miss those of real films by about 2 eV either way. Silica's is 9.9 eV against a measured 8.9 (Afanas'ev and Stesmans, 2000)."], "this_stack": {"electron_barrier_ev": 3.681, "hole_barrier_ev": 2.422, "r2scan_gap_at_one_k_point_ev": 0.299}, "mean_of_all_stacks": {"electron_barrier_ev": 2.967, "hole_barrier_ev": 3.135, "percent_with_a_gap": 60.0}, "partly_crystallised": false, "strongest_bragg_peak_of_the_cations": 0.263, "mean_atom_of_the_channel_faces": {"bonds_to_insulator_anions": 1.938, "bonds_to_insulator_cations": 0.0, "bonds_along_the_face": 0.125, "share_with_under_four_bonds": 0.0}, "largest_force_left_ev_angstrom": 0.072, "quench_ps": 13.8, "structure_from_learned_potential": {"lattice_angstrom": [[11.229, 0.0, 0.0], [0.0, 11.229, 0.0], [0.0, 0.0, 32.645]], "sites_fractional": [["Ge", 0.9875, 0.9716, 0.4299], ["Ge", 0.2926, 0.2603, 0.4294], ["Ge", 0.0377, 0.4983, 0.4424], ["Ge", 0.2468, 0.7191, 0.4281], ["Ge", 0.5299, 0.0237, 0.425], ["Ge", 0.7344, 0.239, 0.4222], ["Ge", 0.5087, 0.4657, 0.4252], ["Ge", 0.7506, 0.7615, 0.428], ["Ge", 0.3793, 0.1186, 0.3832], ["Ge", 0.3866, 0.6118, 0.386], ["Ge", 0.8838, 0.1191, 0.3865], ["Ge", 0.8802, 0.6076, 0.395], ["Si", 0.1397, 0.3748, 0.3909], ["Si", 0.1324, 0.8663, 0.3883], ["Si", 0.6312, 0.368, 0.3772], ["Si", 0.6328, 0.8806, 0.3824], ["Si", 0.247, 0.9948, 0.345], ["Si", 0.2514, 0.4967, 0.3448], ["Si", 0.7546, 0.0036, 0.3426], ["Si", 0.756, 0.5024, 0.3446], ["Ge", 0.0078, 0.2556, 0.3467], ["Ge", 0.9979, 0.7443, 0.3475], ["Ge", 0.4981, 0.2468, 0.3405], ["Ge", 0.5021, 0.7525, 0.3445], ["Ge", 0.1264, 0.1236, 0.301], ["Ge", 0.3736, 0.3764, 0.301], ["Ge", 0.1264, 0.6236, 0.301], ["Ge", 0.3736, 0.8764, 0.301], ["Ge", 0.6264, 0.1236, 0.301], ["Ge", 0.8736, 0.3764, 0.301], ["Ge", 0.6264, 0.6236, 0.301], ["Ge", 0.8736, 0.8764, 0.301], ["Ge", 0.0014, 0.9986, 0.257], ["Ge", 0.2486, 0.2514, 0.257], ["Ge", 0.0014, 0.4986, 0.257], ["Ge", 0.2486, 0.7514, 0.257], ["Ge", 0.5014, 0.9986, 0.257], ["Ge", 0.7486, 0.2514, 0.257], ["Ge", 0.5014, 0.4986, 0.257], ["Ge", 0.7486, 0.7514, 0.257], ["Ge", 0.3736, 0.1236, 0.214], ["Ge", 0.3736, 0.6236, 0.214], ["Ge", 0.8736, 0.1236, 0.214], ["Ge", 0.8736, 0.6236, 0.214], ["Si", 0.1264, 0.3764, 0.214], ["Si", 0.1264, 0.8764, 0.214], ["Si", 0.6264, 0.3764, 0.214], ["Si", 0.6264, 0.8764, 0.214], ["Si", 0.2486, 0.9986, 0.172], ["Si", 0.2486, 0.4986, 0.172], ["Si", 0.7486, 0.9986, 0.172], ["Si", 0.7486, 0.4986, 0.172], ["Ge", 0.0014, 0.2514, 0.172], ["Ge", 0.0014, 0.7514, 0.172], ["Ge", 0.5014, 0.2514, 0.172], ["Ge", 0.5014, 0.7514, 0.172], ["Ge", 0.1264, 0.1236, 0.129], ["Ge", 0.3736, 0.3764, 0.129], ["Ge", 0.1264, 0.6236, 0.129], ["Ge", 0.3736, 0.8764, 0.129], ["Ge", 0.6264, 0.1236, 0.129], ["Ge", 0.8736, 0.3764, 0.129], ["Ge", 0.6264, 0.6236, 0.129], ["Ge", 0.8736, 0.8764, 0.129], ["Ge", 0.9966, 0.0055, 0.0836], ["Ge", 0.2467, 0.2587, 0.0819], ["Ge", 0.9924, 0.509, 0.0865], ["Ge", 0.2457, 0.7521, 0.0858], ["Ge", 0.5008, 0.0086, 0.0825], ["Ge", 0.7538, 0.2456, 0.0853], ["Ge", 0.4963, 0.5053, 0.0832], ["Ge", 0.741, 0.7625, 0.0798], ["Ge", 0.3819, 0.1403, 0.0361], ["Ge", 0.3642, 0.6317, 0.0393], ["Ge", 0.8586, 0.1116, 0.0372], ["Ge", 0.8768, 0.6343, 0.0389], ["Si", 0.1175, 0.3956, 0.0437], ["Si", 0.1316, 0.8849, 0.0434], ["Si", 0.636, 0.3818, 0.0462], ["Si", 0.6191, 0.8994, 0.0331], ["Si", 0.2792, 0.9791, 0.0022], ["Si", 0.2137, 0.5295, 0.9973], ["Si", 0.6745, 0.0152, 0.9688], ["Si", 0.7727, 0.4793, 0.0033], ["Ge", 0.9827, 0.2718, 0.0031], ["Ge", 0.0234, 0.7517, 0.9958], ["Ge", 0.5392, 0.2659, 0.9923], ["Ge", 0.4359, 0.8118, 0.0013], ["O", 0.1837, 0.8041, 0.8531], ["O", 0.6118, 0.4326, 0.7723], ["O", 0.9202, 0.3193, 0.7575], ["O", 0.6265, 0.1408, 0.4434], ["O", 0.8211, 0.0767, 0.8063], ["O", 0.7815, 0.3282, 0.4652], ["Dy", 0.1836, 0.4521, 0.6857], ["Dy", 0.9607, 0.2068, 0.5046], ["Dy", 0.92, 0.6675, 0.6776], ["O", 0.9758, 0.8166, 0.9496], ["O", 0.1129, 0.6267, 0.656], ["O", 0.8892, 0.646, 0.6059], ["O", 0.3565, 0.7984, 0.5557], ["Dy", 0.9384, 0.4743, 0.5616], ["O", 0.0116, 0.3997, 0.8904], ["O", 0.8227, 0.889, 0.7407], ["O", 0.3158, 0.3211, 0.5273], ["Dy", 0.6332, 0.521, 0.8335], ["O", 0.6954, 0.534, 0.9657], ["Dy", 0.0406, 0.046, 0.837], ["O", 0.3523, 0.1907, 0.9205], ["O", 0.2278, 0.7552, 0.7773], ["Dy", 0.8552, 0.7323, 0.7925], ["O", 0.3851, 0.0966, 0.5445], ["O", 0.5775, 0.9562, 0.9403], ["Dy", 0.816, 0.0976, 0.7387], ["O", 0.3615, 0.5127, 0.6549], ["O", 0.4411, 0.6815, 0.7526], ["Si", 0.421, 0.3849, 0.6463], ["O", 0.0805, 0.2291, 0.8037], ["Si", 0.3068, 0.4114, 0.5656], ["O", 0.6331, 0.1995, 0.5951], ["O", 0.8205, 0.5204, 0.8121], ["O", 0.9474, 0.973, 0.8881], ["O", 0.5019, 0.8908, 0.7849], ["O", 0.2417, 0.5556, 0.7354], ["Dy", 0.6024, 0.1287, 0.5364], ["O", 0.4144, 0.1233, 0.8376], ["Dy", 0.6371, 0.4046, 0.5872], ["O", 0.6516, 0.1601, 0.9741], ["O", 0.3994, 0.3679, 0.4455], ["O", 0.9583, 0.2829, 0.5617], ["Dy", 0.5024, 0.8222, 0.5073], ["O", 0.1429, 0.6203, 0.4564], ["Dy", 0.7909, 0.4587, 0.7461], ["O", 0.4461, 0.7745, 0.8648], ["Si", 0.6898, 0.4096, 0.4951], ["O", 0.0695, 0.8104, 0.6076], ["O", 0.0007, 0.0188, 0.4803], ["O", 0.2888, 0.5381, 0.8888], ["Dy", 0.2909, 0.2115, 0.7956], ["O", 0.0791, 0.8311, 0.6886], ["O", 0.4873, 0.9784, 0.4732], ["O", 0.1582, 0.1304, 0.8862], ["O", 0.8711, 0.864, 0.4423], ["O", 0.2806, 0.804, 0.64], ["Si", 0.3157, 0.1376, 0.6701], ["O", 0.2126, 0.0229, 0.7976], ["O", 0.8593, 0.4768, 0.683], ["Dy", 0.4174, 0.6694, 0.6121], ["Dy", 0.2234, 0.6887, 0.5253], ["O", 0.7809, 0.8065, 0.901], ["Dy", 0.2981, 0.7329, 0.9022], ["O", 0.6427, 0.2405, 0.8141], ["O", 0.0257, 0.862, 0.7953], ["O", 0.6034, 0.325, 0.5216], ["Dy", 0.1846, 0.3329, 0.9118], ["O", 0.6982, 0.0077, 0.6905], ["O", 0.0371, 0.6626, 0.5453], ["Si", 0.8779, 0.8943, 0.9212], ["Si", 0.2822, 0.1782, 0.5226], ["O", 0.6695, 0.2355, 0.7339], ["Dy", 0.8096, 0.9223, 0.5086], ["Dy", 0.6921, 0.7792, 0.601], ["Si", 0.5828, 0.2894, 0.7695], ["O", 0.8171, 0.4044, 0.6109], ["O", 0.4677, 0.4059, 0.8518], ["O", 0.86, 0.3768, 0.9831], ["Dy", 0.3677, 0.9319, 0.8305], ["O", 0.8111, 0.9879, 0.9549], ["O", 0.6102, 0.5008, 0.4658], ["Si", 0.8793, 0.3598, 0.654], ["O", 0.8712, 0.2673, 0.8455], ["Dy", 0.9939, 0.4238, 0.8271], ["Si", 0.3364, 0.4709, 0.8484], ["Si", 0.6255, 0.4708, 0.927], ["Si", 0.2655, 0.0738, 0.9143], ["Dy", 0.1455, 0.954, 0.7388], ["O", 0.1837, 0.394, 0.5897], ["O", 0.3252, 0.5517, 0.5547], ["O", 0.4465, 0.2634, 0.7624], ["O", 0.2282, 0.097, 0.6318], ["Si", 0.9693, 0.7415, 0.5805], ["O", 0.6475, 0.6992, 0.7967], ["O", 0.327, 0.7592, 0.4724], ["O", 0.6356, 0.9168, 0.5448], ["O", 0.0245, 0.349, 0.6494], ["O", 0.2403, 0.3633, 0.8413], ["O", 0.8681, 0.6378, 0.7388], ["Si", 0.0438, 0.2434, 0.7554], ["O", 0.7914, 0.1086, 0.5146], ["O", 0.8224, 0.236, 0.6699], ["Dy", 0.5879, 0.7828, 0.908], ["O", 0.438, 0.7461, 0.952], ["O", 0.138, 0.6443, 0.9778], ["Si", 0.1448, 0.7689, 0.6499], ["O", 0.7082, 0.1477, 0.8811], ["O", 0.6156, 0.7915, 0.7216], ["O", 0.038, 0.6377, 0.8148], ["O", 0.7687, 0.4795, 0.5286], ["O", 0.873, 0.8347, 0.5626], ["O", 0.1492, 0.1549, 0.5401], ["O", 0.68, 0.7741, 0.4761], ["O", 0.2519, 0.4312, 0.9655], ["O", 0.7749, 0.798, 0.6636], ["Si", 0.7247, 0.8703, 0.7042], ["O", 0.445, 0.091, 0.654], ["Si", 0.1179, 0.7575, 0.8128], ["Dy", 0.6302, 0.1747, 0.6616], ["O", 0.4215, 0.3746, 0.5951], ["O", 0.1504, 0.3119, 0.7332], ["Dy", 0.8675, 0.2842, 0.9123], ["O", 0.0327, 0.2432, 0.9534], ["O", 0.3232, 0.2901, 0.6667], ["O", 0.0144, 0.1076, 0.7382], ["O", 0.5797, 0.5813, 0.9], ["O", 0.2175, 0.0317, 0.9611], ["O", 0.2643, 0.168, 0.4719], ["Dy", 0.3733, 0.9594, 0.6048], ["Dy", 0.0992, 0.2248, 0.6025], ["O", 0.5939, 0.6106, 0.5921], ["O", 0.3205, 0.9519, 0.8977], ["O", 0.0128, 0.4193, 0.4877], ["O", 0.27, 0.084, 0.7125], ["Dy", 0.5164, 0.2231, 0.8798], ["O", 0.5586, 0.3643, 0.6557], ["O", 0.3386, 0.5633, 0.8101], ["Si", 0.7614, 0.176, 0.836], ["Si", 0.5508, 0.7699, 0.7663], ["Si", 0.3126, 0.6337, 0.7674], ["O", 0.5372, 0.362, 0.9459], ["O", 0.5176, 0.8362, 0.6188], ["O", 0.71, 0.3993, 0.8953]]}, "structure_after_r2scan": {"lattice_angstrom": [[11.229, 0.0, 0.0], [0.0, 11.229, 0.0], [0.0, 0.0, 32.645]], "sites_fractional": [["Ge", 0.9827, 0.9672, 0.4306], ["Ge", 0.2883, 0.2555, 0.4299], ["Ge", 0.0332, 0.4949, 0.4425], ["Ge", 0.2416, 0.7155, 0.4285], ["Ge", 0.5271, 0.0198, 0.426], ["Ge", 0.7298, 0.2342, 0.4226], ["Ge", 0.5027, 0.4599, 0.426], ["Ge", 0.7488, 0.7592, 0.4276], ["Ge", 0.377, 0.1153, 0.384], ["Ge", 0.3839, 0.6101, 0.3871], ["Ge", 0.8811, 0.1164, 0.3872], ["Ge", 0.8756, 0.6042, 0.3958], ["Si", 0.1371, 0.3723, 0.3918], ["Si", 0.1289, 0.8641, 0.3892], ["Si", 0.6285, 0.3659, 0.3782], ["Si", 0.6308, 0.8784, 0.383], ["Si", 0.2451, 0.9928, 0.3448], ["Si", 0.2503, 0.4942, 0.3449], ["Si", 0.7521, 0.0013, 0.3426], ["Si", 0.7534, 0.5, 0.3444], ["Ge", 0.0057, 0.2537, 0.3466], ["Ge", 0.9951, 0.742, 0.3476], ["Ge", 0.4962, 0.2443, 0.3407], ["Ge", 0.5002, 0.7507, 0.3444], ["Ge", 0.1264, 0.1236, 0.301], ["Ge", 0.3736, 0.3764, 0.301], ["Ge", 0.1264, 0.6236, 0.301], ["Ge", 0.3736, 0.8764, 0.301], ["Ge", 0.6264, 0.1236, 0.301], ["Ge", 0.8736, 0.3764, 0.301], ["Ge", 0.6264, 0.6236, 0.301], ["Ge", 0.8736, 0.8764, 0.301], ["Ge", 0.0014, 0.9986, 0.257], ["Ge", 0.2486, 0.2514, 0.257], ["Ge", 0.0014, 0.4986, 0.257], ["Ge", 0.2486, 0.7514, 0.257], ["Ge", 0.5014, 0.9986, 0.257], ["Ge", 0.7486, 0.2514, 0.257], ["Ge", 0.5014, 0.4986, 0.257], ["Ge", 0.7486, 0.7514, 0.257], ["Ge", 0.3736, 0.1236, 0.214], ["Ge", 0.3736, 0.6236, 0.214], ["Ge", 0.8736, 0.1236, 0.214], ["Ge", 0.8736, 0.6236, 0.214], ["Si", 0.1264, 0.3764, 0.214], ["Si", 0.1264, 0.8764, 0.214], ["Si", 0.6264, 0.3764, 0.214], ["Si", 0.6264, 0.8764, 0.214], ["Si", 0.2486, 0.9986, 0.172], ["Si", 0.2486, 0.4986, 0.172], ["Si", 0.7486, 0.9986, 0.172], ["Si", 0.7486, 0.4986, 0.172], ["Ge", 0.0014, 0.2514, 0.172], ["Ge", 0.0014, 0.7514, 0.172], ["Ge", 0.5014, 0.2514, 0.172], ["Ge", 0.5014, 0.7514, 0.172], ["Ge", 0.1264, 0.1236, 0.129], ["Ge", 0.3736, 0.3764, 0.129], ["Ge", 0.1264, 0.6236, 0.129], ["Ge", 0.3736, 0.8764, 0.129], ["Ge", 0.6264, 0.1236, 0.129], ["Ge", 0.8736, 0.3764, 0.129], ["Ge", 0.6264, 0.6236, 0.129], ["Ge", 0.8736, 0.8764, 0.129], ["Ge", 0.0009, 0.9963, 0.0843], ["Ge", 0.248, 0.2561, 0.0824], ["Ge", 0.99, 0.5097, 0.0868], ["Ge", 0.2473, 0.749, 0.0859], ["Ge", 0.4994, 0.0086, 0.0829], ["Ge", 0.7464, 0.249, 0.0862], ["Ge", 0.4945, 0.5063, 0.084], ["Ge", 0.7396, 0.7615, 0.0809], ["Ge", 0.3812, 0.1397, 0.0356], ["Ge", 0.3648, 0.6287, 0.0387], ["Ge", 0.8849, 0.1372, 0.0438], ["Ge", 0.8744, 0.6355, 0.0391], ["Si", 0.1189, 0.3947, 0.0463], ["Si", 0.1343, 0.8807, 0.0429], ["Si", 0.632, 0.3841, 0.0466], ["Si", 0.6163, 0.8935, 0.0352], ["Si", 0.2778, 0.9795, 0.0023], ["Si", 0.2131, 0.524, 0.9984], ["Si", 0.6737, 0.0094, 0.9734], ["Si", 0.7691, 0.4811, 0.0047], ["Ge", 0.9864, 0.286, 0.001], ["Ge", 0.0243, 0.7483, 0.9974], ["Ge", 0.5421, 0.2627, 0.9939], ["Ge", 0.4336, 0.8108, 0.002], ["O", 0.1753, 0.7932, 0.8544], ["O", 0.603, 0.4269, 0.775], ["O", 0.9126, 0.314, 0.7582], ["O", 0.6191, 0.1403, 0.444], ["O", 0.8139, 0.0749, 0.8076], ["O", 0.7755, 0.3194, 0.467], ["Dy", 0.1781, 0.4409, 0.6867], ["Dy", 0.9488, 0.201, 0.5038], ["Dy", 0.9105, 0.6547, 0.6766], ["O", 0.9778, 0.8155, 0.9518], ["O", 0.1045, 0.612, 0.6574], ["O", 0.8775, 0.6319, 0.6055], ["O", 0.352, 0.7851, 0.5558], ["Dy", 0.9311, 0.4641, 0.5621], ["O", 0.0071, 0.3946, 0.8889], ["O", 0.8188, 0.8824, 0.7412], ["O", 0.3099, 0.3079, 0.5276], ["Dy", 0.6281, 0.5207, 0.8344], ["O", 0.6869, 0.5337, 0.9683], ["Dy", 0.0303, 0.0384, 0.8376], ["O", 0.3454, 0.1856, 0.9205], ["O", 0.2207, 0.7485, 0.7785], ["Dy", 0.8485, 0.7239, 0.7909], ["O", 0.3761, 0.0827, 0.5451], ["O", 0.5756, 0.9558, 0.9439], ["Dy", 0.8071, 0.0938, 0.739], ["O", 0.3528, 0.5, 0.6552], ["O", 0.4364, 0.6754, 0.756], ["Si", 0.4124, 0.3725, 0.6463], ["O", 0.0687, 0.2213, 0.8054], ["Si", 0.2996, 0.3987, 0.5655], ["O", 0.625, 0.1866, 0.5957], ["O", 0.8129, 0.5166, 0.8113], ["O", 0.937, 0.9717, 0.8909], ["O", 0.4957, 0.887, 0.7875], ["O", 0.2378, 0.5499, 0.7354], ["Dy", 0.5935, 0.1181, 0.5365], ["O", 0.4023, 0.1145, 0.8381], ["Dy", 0.6307, 0.3924, 0.588], ["O", 0.6581, 0.1548, 0.9813], ["O", 0.393, 0.3642, 0.4468], ["O", 0.9519, 0.2733, 0.5615], ["Dy", 0.4971, 0.8139, 0.5069], ["O", 0.137, 0.6173, 0.4571], ["Dy", 0.7797, 0.4489, 0.7457], ["O", 0.4379, 0.7671, 0.8652], ["Si", 0.6824, 0.4003, 0.4964], ["O", 0.0517, 0.7964, 0.6119], ["O", 0.9942, 0.0162, 0.4808], ["O", 0.2816, 0.5258, 0.8895], ["Dy", 0.2792, 0.2017, 0.7951], ["O", 0.0767, 0.8165, 0.6911], ["O", 0.4875, 0.9746, 0.4748], ["O", 0.1499, 0.123, 0.8866], ["O", 0.8688, 0.8581, 0.444], ["O", 0.2707, 0.7889, 0.6387], ["Si", 0.3074, 0.124, 0.6698], ["O", 0.2013, 0.0141, 0.7985], ["O", 0.8551, 0.4642, 0.6834], ["Dy", 0.4089, 0.6558, 0.6112], ["Dy", 0.218, 0.6774, 0.5251], ["O", 0.7733, 0.8036, 0.9089], ["Dy", 0.2922, 0.7216, 0.902], ["O", 0.6281, 0.2312, 0.8154], ["O", 0.0167, 0.8541, 0.7974], ["O", 0.5968, 0.3147, 0.5229], ["Dy", 0.1807, 0.3302, 0.9104], ["O", 0.6904, 0.9995, 0.6919], ["O", 0.0332, 0.6523, 0.5472], ["Si", 0.8745, 0.8923, 0.9253], ["Si", 0.275, 0.1653, 0.5223], ["O", 0.6607, 0.2317, 0.7356], ["Dy", 0.8019, 0.9131, 0.5096], ["Dy", 0.6826, 0.7667, 0.6017], ["Si", 0.5718, 0.2845, 0.7707], ["O", 0.8113, 0.3892, 0.6117], ["O", 0.4648, 0.4028, 0.8532], ["O", 0.8583, 0.3802, 0.9843], ["Dy", 0.3556, 0.9243, 0.8308], ["O", 0.8124, 0.9848, 0.9612], ["O", 0.6024, 0.4916, 0.4677], ["Si", 0.8734, 0.3458, 0.6549], ["O", 0.8563, 0.2719, 0.8444], ["Dy", 0.9843, 0.4209, 0.8254], ["Si", 0.3315, 0.4621, 0.8485], ["Si", 0.6211, 0.4709, 0.9285], ["Si", 0.259, 0.0683, 0.914], ["Dy", 0.1332, 0.9471, 0.7391], ["O", 0.1772, 0.3811, 0.59], ["O", 0.3171, 0.5389, 0.5543], ["O", 0.4355, 0.26, 0.7634], ["O", 0.2214, 0.0821, 0.6314], ["Si", 0.9596, 0.7292, 0.5814], ["O", 0.6419, 0.6972, 0.7996], ["O", 0.3218, 0.7539, 0.473], ["O", 0.6283, 0.9053, 0.5458], ["O", 0.0181, 0.3318, 0.6504], ["O", 0.2397, 0.351, 0.8415], ["O", 0.8545, 0.628, 0.7375], ["Si", 0.035, 0.2365, 0.7568], ["O", 0.7824, 0.0996, 0.5157], ["O", 0.8132, 0.2249, 0.6724], ["Dy", 0.5795, 0.7828, 0.9087], ["O", 0.4316, 0.747, 0.9525], ["O", 0.136, 0.6387, 0.9803], ["Si", 0.1367, 0.7543, 0.6515], ["O", 0.7015, 0.1502, 0.8826], ["O", 0.6103, 0.7866, 0.7244], ["O", 0.0309, 0.629, 0.8144], ["O", 0.7607, 0.4697, 0.5302], ["O", 0.8654, 0.8239, 0.5632], ["O", 0.1419, 0.1443, 0.5396], ["O", 0.6747, 0.7687, 0.4754], ["O", 0.2458, 0.4259, 0.9659], ["O", 0.7655, 0.7881, 0.6645], ["Si", 0.7191, 0.8624, 0.7052], ["O", 0.4372, 0.0764, 0.6547], ["Si", 0.1101, 0.7493, 0.8134], ["Dy", 0.6211, 0.1636, 0.6619], ["O", 0.4143, 0.3635, 0.5953], ["O", 0.1447, 0.3041, 0.7361], ["Dy", 0.8607, 0.2852, 0.9107], ["O", 0.0287, 0.2451, 0.9527], ["O", 0.3152, 0.2766, 0.6665], ["O", 0.0054, 0.1013, 0.7394], ["O", 0.5693, 0.5806, 0.9026], ["O", 0.2131, 0.0287, 0.9617], ["O", 0.2639, 0.1571, 0.4715], ["Dy", 0.3652, 0.9452, 0.6046], ["Dy", 0.0927, 0.2124, 0.6021], ["O", 0.5869, 0.5972, 0.5937], ["O", 0.3143, 0.9451, 0.8985], ["O", 0.0053, 0.4157, 0.4876], ["O", 0.2597, 0.0742, 0.7126], ["Dy", 0.5054, 0.2175, 0.8784], ["O", 0.55, 0.3522, 0.6562], ["O", 0.3264, 0.5574, 0.8114], ["Si", 0.7513, 0.1742, 0.8363], ["Si", 0.5449, 0.7663, 0.7688], ["Si", 0.3058, 0.6276, 0.7682], ["O", 0.5399, 0.355, 0.947], ["O", 0.5086, 0.8222, 0.6198], ["O", 0.7122, 0.4084, 0.897]]}, "definitions": "The barrier for holes is the channel's valence edge less the insulator's, and that for electrons is the insulator's conduction edge less the channel's. By our own rule, the glass's valence edge passes over one filled level for every 20 anions, which in oxides usually puts it 0.2 to 0.7 eV under the highest, and with nitrogen can put it further. Its conduction edge passes over up to as many empty levels that are spread over fewer than ten atoms.", "run_times": ["r²SCAN and HSE06 on the channel's crystal in our DFT code (8 atoms): 227 s on 16 vCPUs (AMD EPYC).", "melt, quench and vibrations of the glass with PET-MAD, 6 runs (108 atoms): 1,056 to 2,107 s each on 4 vCPUs (AMD EPYC, Intel Xeon).", "r²SCAN relaxation of the glass in our DFT code, 6 runs (108 atoms): 201 to 553 s each on 16 vCPUs (AMD EPYC, Intel Xeon).", "levels of the glass in our DFT code, once with HSE06 and twice with dielectric-dependent PBE0, 6 runs (108 atoms): 202 to 467 s each on 16 vCPUs (AMD EPYC, Intel Xeon).", "melt and quench of the insulator on the channel with PET-MAD, 10 runs (231 atoms): 1,111 to 1,419 s each on 16 vCPUs (AMD EPYC, Intel Xeon).", "r²SCAN relaxation of the stack in our DFT code, 10 runs (231 atoms): 155 to 488 s each on 16 vCPUs (AMD EPYC, Intel Xeon)."]}